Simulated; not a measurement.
{"material": "amorphous Al₅₀Si₅₀ oxynitride with 50% N", "nominal_atomic_percent": {"Al": 20.83, "N": 29.17, "O": 29.17, "Si": 20.83}, "how_its_cells_were_made": "The learned potential PET-MAD-S 1.6 cooled 6 melts of about 96 atoms (starting temperature 3800 to 4400 K) at 84 to 97 K/ps, with its pressure corrected to DFT's, to 45% of their starting temperature, and then to 300 K in a few ps. VASP, in r²SCAN+rVV10 without spin, then relaxed each glass's atoms and volume at 0 K. Springs kept the hot anions from pairing. So fast a quench leaves more disorder than a real glass has, and the composition may really crystallise or unmix.", "cell": "Number 3 of 6. One cell's values scatter about the glass's.", "atoms_in_the_cell": {"Al": 20, "N": 28, "O": 28, "Si": 20}, "structure": {"method": "A learned potential's quench, last relaxed in r²SCAN+rVV10 by our DFT code.", "cubic_cell_side_angstrom": 10.286, "positions_angstrom": {"Al": [[4.28, 4.27, 6.59], [7.84, 4.12, 4.16], [9.58, 1.0, 4.36], [7.56, 8.6, 5.47], [5.49, 6.14, 4.57], [2.02, 4.85, 9.99], [6.58, 8.82, 9.67], [1.98, 6.27, 7.17], [4.46, 0.21, 2.51], [9.29, 1.98, 9.67], [4.02, 7.48, 9.44], [7.45, 9.72, 2.6], [4.17, 2.59, 1.28], [2.93, 9.43, 7.45], [5.73, 2.83, 4.31], [0.18, 8.69, 2.33], [5.99, 7.34, 1.36], [4.82, 1.39, 7.09], [5.16, 9.41, 4.93], [2.59, 2.49, 8.59]], "N": [[4.4, 2.62, 5.66], [7.41, 2.49, 4.87], [0.11, 0.66, 8.96], [6.61, 1.82, 7.48], [4.46, 1.99, 3.06], [8.61, 0.72, 2.77], [0.86, 7.04, 5.91], [9.05, 3.24, 8.27], [1.28, 9.81, 6.72], [1.72, 7.69, 2.22], [3.77, 6.48, 3.8], [0.45, 9.59, 4.12], [9.05, 8.43, 6.42], [3.39, 9.4, 3.59], [0.99, 5.51, 3.77], [6.42, 4.55, 8.6], [9.3, 1.06, 6.19], [2.41, 9.2, 9.69], [7.5, 2.37, 10.11], [3.96, 3.61, 8.26], [2.5, 2.85, 0.3], [1.25, 4.95, 8.36], [8.61, 5.79, 4.47], [6.01, 7.02, 9.81], [10.07, 2.45, 0.98], [3.49, 0.92, 8.35], [5.33, 3.83, 0.7], [9.54, 7.08, 2.15]], "O": [[4.3, 0.74, 0.8], [9.99, 2.62, 3.66], [3.16, 7.54, 7.77], [10.16, 4.47, 6.08], [2.74, 5.09, 5.96], [7.87, 3.44, 2.29], [2.88, 3.84, 3.72], [4.9, 9.2, 9.31], [6.71, 6.64, 2.76], [7.77, 5.17, 0.43], [4.31, 10.0, 6.34], [6.85, 10.22, 5.63], [0.05, 8.18, 8.89], [7.84, 9.16, 8.62], [4.34, 7.91, 1.52], [1.17, 2.44, 7.4], [6.08, 4.51, 3.89], [3.68, 5.69, 9.81], [2.19, 1.36, 4.7], [1.16, 5.25, 1.09], [8.35, 6.57, 8.4], [8.12, 8.48, 3.76], [5.36, 5.49, 6.16], [6.92, 8.92, 1.12], [1.85, 0.94, 2.27], [5.86, 9.89, 3.3], [5.98, 7.85, 5.16], [0.07, 9.62, 0.89]], "Si": [[0.15, 3.9, 7.57], [7.6, 1.39, 6.14], [1.33, 2.06, 1.22], [3.34, 2.44, 4.34], [8.93, 8.08, 8.08], [10.23, 5.77, 5.1], [1.95, 0.05, 3.77], [7.08, 3.7, 0.8], [0.36, 8.67, 5.8], [9.08, 2.25, 2.35], [0.76, 6.27, 2.24], [3.7, 10.27, 9.73], [8.28, 6.89, 3.21], [0.32, 0.86, 7.27], [0.68, 9.47, 9.7], [7.22, 5.87, 9.32], [4.87, 4.43, 9.41], [3.26, 7.77, 2.79], [7.33, 3.03, 8.48], [2.59, 5.35, 4.3]]}}, "density": {"method": "The volume that VASP's r²SCAN+rVV10 gave after the learned potential's quench.", "known_error": "It was 4% from the measured density (root mean square) in 45 oxide glasses and dense films.", "g_per_cm3": 2.96}, "thermal_conductivity": {"method": "Calculated by the harmonic theory of Allen and Feldman, in r²SCAN+rVV10 without spin, by our plane-wave PAW DFT code. That relaxed the cell's atoms again at its volume, to 0.003 eV/Å, and found its force constants by perturbation theory, at 500 eV and Γ. They were interpolated to 4×4×4 wavevectors, with the long-ranged forces of the Born charges. A mode's diffusivity sums its couplings to the others by the heat flux, and we gave that sum's delta function a Gaussian's standard deviation of 1.7 meV, which is four spacings of the lower half of the modes. The modes have Bose–Einstein statistics, and the structure is frozen at every temperature. Anharmonicity, the long free paths of sound waves, any electrons' heat and a film's interfaces are left out.", "known_error": "It usually reads low, and it failed its check on films. For about 55 bulk oxide glasses at room temperature, it gave a median 0.8 of the measured value, and 0.65 to 1.1 for eight in ten. About a quarter of those were measured as diffusivities, which we multiplied by our own heat capacities. For 19 oxide and nitride films the median was 0.8 too, but that range was 0.5 to 1.6, and it predicted the changes between one laboratory's films no better than assuming none. In–Zn and In–Ga–Zn oxides read 0.45 to 0.75, and no oxide of Hf or Zr could be checked. Other temperatures are nearly unchecked, and the cold values can be much lower still, as Si₃N₄'s was at 100 K.", "cautions": ["Some of these results are doubtful; see the notes after them."], "at_300_k_w_per_m_k": 1.3, "along_x_y_and_z_at_300_k_w_per_m_k": [1.36, 1.33, 1.22], "by_temperature_w_per_m_k": {"100 K": 0.514, "150 K": 0.801, "200 K": 1.02, "250 K": 1.18, "300 K": 1.3, "400 K": 1.47, "500 K": 1.56, "600 K": 1.62}, "notes_on_the_results": {"cautions": ["In this cell, halving or doubling the Gaussian changes the value at 100 K by 10%."]}}, "dielectric_response": {"method": "Perturbation theory in r²SCAN+rVV10 by our DFT code, on a shifted 2×2×2 mesh, with the ions' part from the harmonic modes at Γ. One soft mode can dominate that part in a cell.", "known_error": "These weren't themselves checked against measurements. In 356 oxide cells both constants were a median 2% above those of a method in VASP, whose static constant erred by about 25% against measured oxides. That one was 1.6 to 1.8 times too high for five of nine films with much La or Zr, and only 0.4 to 0.6 of the four highest measured constants, those of Nb₂O₅, SrTa₂O₆, LaLuO₃ and a bismuth borate.", "electronic_dielectric_constant": 3.38, "static_dielectric_constant": 10.2, "mean_born_charges_e": {"Al": 2.78, "N": -2.27, "O": -1.97, "Si": 3.16}}, "run_times": ["r²SCAN+rVV10 relaxation, perturbation theory with a field and Allen–Feldman sums in our DFT code (96 atoms): 276 s on 16 vCPUs (AMD EPYC)."]}